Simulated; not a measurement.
{"material": "amorphous Al₀.₆Hf₀.₄O₁.₂₄N₀.₃₁ on GaN", "family": "amorphous insulators on GaN and silicon carbide", "design": {"channel": "GaN", "host": "Al", "guest": "Hf", "share": 0.4, "nitrogen": 0.2}, "what": "one periodic stack of amorphous Al₀.₆Hf₀.₄O₁.₂₄N₀.₃₁ and GaN(0001), with two interfaces", "formula": "Al28Ga120Hf19H18N136O65", "method": "Quenched from the melt with the learned potential PET-MAD, and partly relaxed in r²SCAN with the channel's inner planes held. The barriers use this stack's line-up, HSE06 edges for the channel, and dielectric-dependent PBE0 edges for the vibrating glass. The channel is two mirrored halves, whose backs are capped with hydrogen and face each other across a gap.", "check_against_measurements": {"summary": "Barriers for holes were compared with 18 photoemission values from three groups, mostly of simple oxides on GaN. A change of insulator within one group's values was 0.63 eV off, against 1.03 eV for predicting no change, but among the metal oxides alone it was hardly better than predicting no change. Barriers for electrons failed the same check (1.6 eV off, no better than no change), and oxynitrides, the interface's own dipole and the other properties are unchecked.", "properties": {"barrier for holes": {"bar": "missed, with an error in a change of 0.63 eV, where 0.5 was allowed and predicting no change gives 1.03", "least_change_taken_as_resolved": "0.65 eV"}}, "failed": {"barrier for electrons": "an error in a change of 1.63 eV, against a bar of 0.50 and 1.60 for predicting no change"}}, "known_limit": "Against 12 measured cases on GaN and SiC, ten of this method's conduction edges were within about 0.8 eV, as often high as low. MgO's was about 3 eV too low, and that of an oxide of Al and Ti 1.5 eV too high. So a change in the barrier for electrons between insulators was no better than predicting none.", "caveats": ["By our own rule, a cell is partly crystallised if its cations' strongest Bragg peak is over half a perfect crystal's. Glassy ones have 0.15 to 0.4 of it, and some lie between.", "The hybrid's gaps of these glasses can miss those of real films by about 2 eV either way. Silica's is 9.9 eV against a measured 8.9 (Afanas'ev and Stesmans, 2000), and MgO's barriers on GaN are 2.3 eV for holes and 0.1 for electrons, against a measured 1.2 and 2.8 (Supardan and colleagues, 2019)."], "against_photoemission": "This very pair wasn't compared. In the check's Al₂O₃ on GaN, the insulator's conduction edge over the channel's valence edge is 0.13 eV above the median of 3 series of measurements (whose values span 0.8 eV), and the barrier for holes is within 0.1 eV of the median of 2 series of measurements (whose values span 0.8 eV). In the check's Al₀.₆₄Ti₀.₃₆O₁.₆₈ on GaN, the insulator's conduction edge over the channel's valence edge is 1.55 eV above one group's measured value, and the barrier for holes is 0.66 eV above one group's measured value. Nitrogen moves the valence edge, and this design may miss by another amount.", "quench_ps": 13.8, "partly_crystallised": false, "strongest_bragg_peak_of_the_cations": 0.16, "barriers_ev": {"electrons": 1.967, "holes": 0.392}, "r2scan_gap_at_one_k_point_ev": 1.396, "largest_force_left_ev_angstrom": 0.055, "structure_from_learned_potential": {"lattice_angstrom": [[9.567, 5.524, 0.0], [-9.567, 5.524, 0.0], [0.0, 0.0, 45.062]], "sites_fractional": [["Ga", 0.9996, 0.5003, 0.6241], ["Ga", 0.1665, 0.8296, 0.6221], ["Ga", 0.0029, 0.0009, 0.6206], ["Ga", 0.1667, 0.3349, 0.6224], ["Ga", 0.3337, 0.6685, 0.6217], ["Ga", 0.3332, 0.1654, 0.6207], ["Ga", 0.4989, 0.5013, 0.6234], ["Ga", 0.6684, 0.8334, 0.624], ["Ga", 0.5025, 0.0033, 0.6225], ["Ga", 0.6695, 0.3364, 0.6242], ["Ga", 0.8319, 0.6652, 0.624], ["Ga", 0.8334, 0.1704, 0.6209], ["N", 0.1669, 0.6653, 0.6083], ["N", 0.3342, 0.9987, 0.6082], ["N", 0.1681, 0.1685, 0.6078], ["N", 0.3351, 0.5023, 0.6081], ["N", 0.5028, 0.8358, 0.6088], ["N", 0.5005, 0.3348, 0.6093], ["N", 0.6663, 0.6667, 0.6093], ["N", 0.8343, 0.0006, 0.6086], ["N", 0.666, 0.1694, 0.608], ["N", 0.8328, 0.5014, 0.6083], ["N", 0.9985, 0.831, 0.6087], ["N", 0.0009, 0.3351, 0.6082], ["Ga", 0.1663, 0.6658, 0.5651], ["Ga", 0.3337, 0.9995, 0.5648], ["Ga", 0.167, 0.1674, 0.5645], ["Ga", 0.334, 0.5004, 0.565], ["Ga", 0.5007, 0.8338, 0.5653], ["Ga", 0.501, 0.3342, 0.5654], ["Ga", 0.6669, 0.6666, 0.5656], ["Ga", 0.8329, 0.9997, 0.565], ["Ga", 0.6663, 0.1674, 0.5649], ["Ga", 0.8333, 0.5001, 0.5655], ["Ga", 0.9992, 0.832, 0.5651], ["Ga", 0.0004, 0.3343, 0.5651], ["N", 0.0, 0.5, 0.5508], ["N", 0.1667, 0.8333, 0.5508], ["N", 0.0, 0.0, 0.5508], ["N", 0.1667, 0.3333, 0.5508], ["N", 0.3333, 0.6667, 0.5508], ["N", 0.3333, 0.1667, 0.5508], ["N", 0.5, 0.5, 0.5508], ["N", 0.6667, 0.8333, 0.5508], ["N", 0.5, 0.0, 0.5508], ["N", 0.6667, 0.3333, 0.5508], ["N", 0.8333, 0.6667, 0.5508], ["N", 0.8333, 0.1667, 0.5508], ["Ga", 0.0, 0.5, 0.5074], ["Ga", 0.1667, 0.8333, 0.5074], ["Ga", 0.0, 0.0, 0.5074], ["Ga", 0.1667, 0.3333, 0.5074], ["Ga", 0.3333, 0.6667, 0.5074], ["Ga", 0.3333, 0.1667, 0.5074], ["Ga", 0.5, 0.5, 0.5074], ["Ga", 0.6667, 0.8333, 0.5074], ["Ga", 0.5, 0.0, 0.5074], ["Ga", 0.6667, 0.3333, 0.5074], ["Ga", 0.8333, 0.6667, 0.5074], ["Ga", 0.8333, 0.1667, 0.5074], ["N", 0.1667, 0.6667, 0.4932], ["N", 0.3333, 1.0, 0.4932], ["N", 0.1667, 0.1667, 0.4932], ["N", 0.3333, 0.5, 0.4932], ["N", 0.5, 0.8333, 0.4932], ["N", 0.5, 0.3333, 0.4932], ["N", 0.6667, 0.6667, 0.4932], ["N", 0.8333, 1.0, 0.4932], ["N", 0.6667, 0.1667, 0.4932], ["N", 0.8333, 0.5, 0.4932], ["N", 0.0, 0.8333, 0.4932], ["N", 1.0, 0.3333, 0.4932], ["Ga", 0.1667, 0.6667, 0.4497], ["Ga", 0.3333, 1.0, 0.4497], ["Ga", 0.1667, 0.1667, 0.4497], ["Ga", 0.3333, 0.5, 0.4497], ["Ga", 0.5, 0.8333, 0.4497], ["Ga", 0.5, 0.3333, 0.4497], ["Ga", 0.6667, 0.6667, 0.4497], ["Ga", 0.8333, 1.0, 0.4497], ["Ga", 0.6667, 0.1667, 0.4497], ["Ga", 0.8333, 0.5, 0.4497], ["Ga", 0.0, 0.8333, 0.4497], ["Ga", 1.0, 0.3333, 0.4497], ["N", 0.0, 0.5, 0.4355], ["N", 0.1667, 0.8333, 0.4355], ["N", 0.0, 0.0, 0.4355], ["N", 0.1667, 0.3333, 0.4355], ["N", 0.3333, 0.6667, 0.4355], ["N", 0.3333, 0.1667, 0.4355], ["N", 0.5, 0.5, 0.4355], ["N", 0.6667, 0.8333, 0.4355], ["N", 0.5, 0.0, 0.4355], ["N", 0.6667, 0.3333, 0.4355], ["N", 0.8333, 0.6667, 0.4355], ["N", 0.8333, 0.1667, 0.4355], ["Ga", 0.0, 0.5, 0.3921], ["Ga", 0.1667, 0.8333, 0.3921], ["Ga", 0.0, 0.0, 0.3921], ["Ga", 0.1667, 0.3333, 0.3921], ["Ga", 0.3333, 0.6667, 0.3921], ["Ga", 0.3333, 0.1667, 0.3921], ["Ga", 0.5, 0.5, 0.3921], ["Ga", 0.6667, 0.8333, 0.3921], ["Ga", 0.5, 0.0, 0.3921], ["Ga", 0.6667, 0.3333, 0.3921], ["Ga", 0.8333, 0.6667, 0.3921], ["Ga", 0.8333, 0.1667, 0.3921], ["N", 0.1667, 0.6667, 0.3779], ["N", 0.3333, 1.0, 0.3779], ["N", 0.1667, 0.1667, 0.3779], ["N", 0.3333, 0.5, 0.3779], ["N", 0.5, 0.8333, 0.3779], ["N", 0.5, 0.3333, 0.3779], ["N", 0.6667, 0.6667, 0.3779], ["N", 0.8333, 1.0, 0.3779], ["N", 0.6667, 0.1667, 0.3779], ["N", 0.8333, 0.5, 0.3779], ["N", 0.0, 0.8333, 0.3779], ["N", 1.0, 0.3333, 0.3779], ["H", 0.3333, 1.0, 0.3553], ["H", 0.1667, 0.1667, 0.3553], ["H", 0.3333, 0.5, 0.3553], ["H", 0.5, 0.8333, 0.3553], ["H", 0.6667, 0.6667, 0.3553], ["H", 0.6667, 0.1667, 0.3553], ["H", 0.8333, 0.5, 0.3553], ["H", 0.0, 0.8333, 0.3553], ["H", 1.0, 0.3333, 0.3553], ["Ga", 0.0051, 0.4987, 0.0022], ["Ga", 0.1663, 0.8348, 0.0005], ["Ga", 1.0, 0.0022, 0.0001], ["Ga", 0.1748, 0.3364, 0.9995], ["Ga", 0.3423, 0.6672, 0.0004], ["Ga", 0.3335, 0.159, 0.0018], ["Ga", 0.4994, 0.492, 0.0012], ["Ga", 0.6705, 0.8365, 0.0027], ["Ga", 0.4938, 0.9978, 0.0009], ["Ga", 0.6697, 0.3305, 0.9993], ["Ga", 0.8352, 0.6685, 0.0016], ["Ga", 0.8345, 0.1669, 0.9984], ["N", 0.1714, 0.6671, 0.0122], ["N", 0.3307, 0.9955, 0.016], ["N", 0.1685, 0.1656, 0.0141], ["N", 0.3378, 0.5015, 0.0153], ["N", 0.5014, 0.8354, 0.0153], ["N", 0.5026, 0.326, 0.0151], ["N", 0.6661, 0.6646, 0.0143], ["N", 0.8371, 0.0036, 0.0153], ["N", 0.6653, 0.1633, 0.0134], ["N", 0.838, 0.5006, 0.0136], ["N", 0.9995, 0.8345, 0.0147], ["N", 0.0048, 0.3344, 0.0142], ["Ga", 0.1679, 0.6672, 0.0575], ["Ga", 0.3334, 0.9999, 0.0586], ["Ga", 0.1666, 0.1664, 0.0576], ["Ga", 0.3337, 0.5, 0.0581], ["Ga", 0.5001, 0.8339, 0.0582], ["Ga", 0.5005, 0.3321, 0.0581], ["Ga", 0.6662, 0.6663, 0.0579], ["Ga", 0.8345, 0.0012, 0.058], ["Ga", 0.6667, 0.1661, 0.0571], ["Ga", 0.8334, 0.4997, 0.0579], ["Ga", 0.0001, 0.8342, 0.0579], ["Ga", 0.0006, 0.3326, 0.0577], ["N", 0.0, 0.5, 0.0718], ["N", 0.1667, 0.8333, 0.0718], ["N", 0.0, 0.0, 0.0718], ["N", 0.1667, 0.3333, 0.0718], ["N", 0.3333, 0.6667, 0.0718], ["N", 0.3333, 0.1667, 0.0718], ["N", 0.5, 0.5, 0.0718], ["N", 0.6667, 0.8333, 0.0718], ["N", 0.5, 0.0, 0.0718], ["N", 0.6667, 0.3333, 0.0718], ["N", 0.8333, 0.6667, 0.0718], ["N", 0.8333, 0.1667, 0.0718], ["Ga", 0.0, 0.5, 0.1153], ["Ga", 0.1667, 0.8333, 0.1153], ["Ga", 0.0, 0.0, 0.1153], ["Ga", 0.1667, 0.3333, 0.1153], ["Ga", 0.3333, 0.6667, 0.1153], ["Ga", 0.3333, 0.1667, 0.1153], ["Ga", 0.5, 0.5, 0.1153], ["Ga", 0.6667, 0.8333, 0.1153], ["Ga", 0.5, 0.0, 0.1153], ["Ga", 0.6667, 0.3333, 0.1153], ["Ga", 0.8333, 0.6667, 0.1153], ["Ga", 0.8333, 0.1667, 0.1153], ["N", 0.1667, 0.6667, 0.1295], ["N", 0.3333, 1.0, 0.1295], ["N", 0.1667, 0.1667, 0.1295], ["N", 0.3333, 0.5, 0.1295], ["N", 0.5, 0.8333, 0.1295], ["N", 0.5, 0.3333, 0.1295], ["N", 0.6667, 0.6667, 0.1295], ["N", 0.8333, 1.0, 0.1295], ["N", 0.6667, 0.1667, 0.1295], ["N", 0.8333, 0.5, 0.1295], ["N", 0.0, 0.8333, 0.1295], ["N", 1.0, 0.3333, 0.1295], ["Ga", 0.1667, 0.6667, 0.1729], ["Ga", 0.3333, 1.0, 0.1729], ["Ga", 0.1667, 0.1667, 0.1729], ["Ga", 0.3333, 0.5, 0.1729], ["Ga", 0.5, 0.8333, 0.1729], ["Ga", 0.5, 0.3333, 0.1729], ["Ga", 0.6667, 0.6667, 0.1729], ["Ga", 0.8333, 1.0, 0.1729], ["Ga", 0.6667, 0.1667, 0.1729], ["Ga", 0.8333, 0.5, 0.1729], ["Ga", 0.0, 0.8333, 0.1729], ["Ga", 1.0, 0.3333, 0.1729], ["N", 0.0, 0.5, 0.1871], ["N", 0.1667, 0.8333, 0.1871], ["N", 0.0, 0.0, 0.1871], ["N", 0.1667, 0.3333, 0.1871], ["N", 0.3333, 0.6667, 0.1871], ["N", 0.3333, 0.1667, 0.1871], ["N", 0.5, 0.5, 0.1871], ["N", 0.6667, 0.8333, 0.1871], ["N", 0.5, 0.0, 0.1871], ["N", 0.6667, 0.3333, 0.1871], ["N", 0.8333, 0.6667, 0.1871], ["N", 0.8333, 0.1667, 0.1871], ["Ga", 0.0, 0.5, 0.2305], ["Ga", 0.1667, 0.8333, 0.2305], ["Ga", 0.0, 0.0, 0.2305], ["Ga", 0.1667, 0.3333, 0.2305], ["Ga", 0.3333, 0.6667, 0.2305], ["Ga", 0.3333, 0.1667, 0.2305], ["Ga", 0.5, 0.5, 0.2305], ["Ga", 0.6667, 0.8333, 0.2305], ["Ga", 0.5, 0.0, 0.2305], ["Ga", 0.6667, 0.3333, 0.2305], ["Ga", 0.8333, 0.6667, 0.2305], ["Ga", 0.8333, 0.1667, 0.2305], ["N", 0.1667, 0.6667, 0.2447], ["N", 0.3333, 1.0, 0.2447], ["N", 0.1667, 0.1667, 0.2447], ["N", 0.3333, 0.5, 0.2447], ["N", 0.5, 0.8333, 0.2447], ["N", 0.5, 0.3333, 0.2447], ["N", 0.6667, 0.6667, 0.2447], ["N", 0.8333, 1.0, 0.2447], ["N", 0.6667, 0.1667, 0.2447], ["N", 0.8333, 0.5, 0.2447], ["N", 0.0, 0.8333, 0.2447], ["N", 1.0, 0.3333, 0.2447], ["H", 0.3333, 1.0, 0.2674], ["H", 0.1667, 0.1667, 0.2674], ["H", 0.3333, 0.5, 0.2674], ["H", 0.5, 0.8333, 0.2674], ["H", 0.6667, 0.6667, 0.2674], ["H", 0.6667, 0.1667, 0.2674], ["H", 0.8333, 0.5, 0.2674], ["H", 0.0, 0.8333, 0.2674], ["H", 1.0, 0.3333, 0.2674], ["Hf", 0.1707, 0.9868, 0.6841], ["O", 0.4341, 0.8644, 0.73], ["Hf", 0.3927, 0.5347, 0.9317], ["O", 0.9664, 0.7842, 0.7777], ["Hf", 0.7885, 0.125, 0.7534], ["O", 0.381, 0.4997, 0.8559], ["O", 0.237, 0.1387, 0.7708], ["O", 0.8064, 0.4882, 0.9112], ["O", 0.7726, 0.2432, 0.9003], ["O", 0.1039, 0.3879, 0.875], ["O", 0.8345, 0.6743, 0.9594], ["O", 0.0165, 0.0103, 0.6627], ["Al", 0.3667, 0.8518, 0.8185], ["O", 0.296, 0.7113, 0.8454], ["O", 0.3139, 0.9559, 0.8436], ["Al", 0.0357, 0.296, 0.9408], ["Hf", 0.4364, 0.1646, 0.852], ["Al", 0.5173, 0.8615, 0.9473], ["O", 0.9344, 0.0573, 0.7696], ["Al", 0.4441, 0.4061, 0.8785], ["N", 0.4957, 0.6708, 0.7127], ["O", 0.5924, 0.7777, 0.8664], ["O", 0.5421, 0.8748, 0.8178], ["O", 0.6925, 0.0098, 0.7117], ["O", 0.587, 0.0817, 0.8583], ["Al", 0.3221, 0.2793, 0.9466], ["O", 0.9849, 0.5097, 0.6634], ["Al", 0.6218, 0.7801, 0.8022], ["O", 0.3193, 0.2534, 0.8553], ["O", 0.335, 0.34, 0.9106], ["O", 0.1054, 0.5914, 0.7638], ["N", 0.1492, 0.4585, 0.8165], ["Al", 0.3324, 0.31, 0.7567], ["Al", 0.1062, 0.7362, 0.7838], ["O", 0.3231, 0.1329, 0.9593], ["O", 0.5054, 0.174, 0.7139], ["Al", 0.4894, 0.752, 0.7474], ["N", 0.2927, 0.8719, 0.7843], ["O", 0.7025, 0.3562, 0.9585], ["N", 0.0636, 0.1914, 0.8234], ["Al", 0.4088, 0.668, 0.8654], ["O", 0.9766, 0.1468, 0.717], ["O", 0.82, 0.1592, 0.6621], ["O", 0.7249, 0.6618, 0.7435], ["Al", 0.1262, 0.5302, 0.9004], ["O", 0.1555, 0.8563, 0.9607], ["N", 0.9049, 0.3253, 0.7736], ["Al", 0.1315, 0.2935, 0.7245], ["O", 0.0577, 0.6106, 0.8767], ["O", 0.617, 0.9593, 0.916], ["N", 0.6736, 0.3407, 0.6665], ["Al", 0.9172, 0.245, 0.8767], ["O", 0.3983, 0.6859, 0.9596], ["Al", 0.5985, 0.0915, 0.8973], ["O", 0.6703, 0.8729, 0.9628], ["O", 0.8322, 0.8465, 0.9099], ["Hf", 0.3873, 0.0007, 0.7493], ["O", 0.3502, 0.6784, 0.6636], ["Hf", 0.7916, 0.4587, 0.8658], ["Hf", 0.3137, 0.5048, 0.6885], ["Al", 0.5929, 0.4541, 0.7988], ["O", 0.316, 0.625, 0.9013], ["O", 0.0112, 0.9059, 0.8467], ["O", 0.1695, 0.8412, 0.6626], ["O", 0.6291, 0.4743, 0.7095], ["Hf", 0.7228, 0.287, 0.7983], ["Hf", 0.6754, 0.5167, 0.9374], ["Al", 0.8337, 0.3559, 0.9334], ["O", 0.8333, 0.0642, 0.8619], ["O", 0.5299, 0.2494, 0.8148], ["N", 0.0392, 0.6848, 0.8234], ["O", 0.7752, 0.129, 0.8086], ["Al", 0.3107, 0.989, 0.9349], ["O", 0.9767, 0.9899, 0.9579], ["Al", 0.8435, 0.508, 0.6794], ["Hf", 0.4709, 0.3107, 0.69], ["Hf", 0.6755, 0.675, 0.6957], ["O", 0.8028, 0.8812, 0.818], ["O", 0.5192, 0.0074, 0.6644], ["O", 0.6533, 0.6375, 0.8061], ["Hf", 0.8623, 0.7164, 0.8214], ["O", 0.4442, 0.0876, 0.9068], ["O", 0.6642, 0.853, 0.7648], ["Al", 0.0878, 0.5573, 0.8387], ["O", 0.5785, 0.3543, 0.8735], ["Al", 0.9787, 0.4465, 0.7377], ["O", 0.9761, 0.1773, 0.9092], ["O", 0.1359, 0.4533, 0.718], ["Al", 0.216, 0.5218, 0.7792], ["N", 0.5703, 0.5756, 0.9067], ["O", 0.607, 0.1193, 0.7671], ["O", 0.222, 0.9613, 0.7239], ["Al", 0.6802, 0.0147, 0.8386], ["O", 0.8915, 0.5351, 0.7201], ["N", 0.0279, 0.4562, 0.9347], ["Hf", 0.5095, 0.8408, 0.6871], ["O", 0.1737, 0.3338, 0.7646], ["O", 0.3267, 0.1519, 0.6628], ["Al", 0.1044, 0.1629, 0.7851], ["Al", 0.7001, 0.7253, 0.8846], ["O", 0.1847, 0.3573, 0.6622], ["O", 0.8119, 0.6446, 0.6661], ["Al", 0.9684, 0.2953, 0.8116], ["Hf", 0.6739, 0.1817, 0.6895], ["O", 0.44, 0.4161, 0.7829], ["Hf", 0.8205, 0.0142, 0.9316], ["N", 0.855, 0.1869, 0.9577], ["N", 0.2023, 0.341, 0.9582], ["N", 0.3135, 0.3269, 0.7159], ["Hf", 0.86, 0.8578, 0.7546], ["O", 0.7996, 0.6587, 0.8653], ["O", 0.8629, 0.8642, 0.7107], ["N", 0.4886, 0.4494, 0.9607], ["O", 0.4874, 0.4971, 0.666], ["N", 0.1553, 0.9026, 0.9057], ["Al", 0.9417, 0.0189, 0.8389], ["Al", 0.2084, 0.3596, 0.8433], ["Hf", 0.8587, 0.0221, 0.6842], ["O", 0.4392, 0.9564, 0.96], ["O", 0.3948, 0.6541, 0.7778], ["O", 0.8228, 0.2771, 0.7209], ["N", 0.6768, 0.8343, 0.6666], ["Hf", 0.1306, 0.8293, 0.8631], ["Al", 0.7428, 0.5148, 0.7391], ["O", 0.688, 0.4155, 0.7704], ["Hf", 0.9948, 0.8438, 0.9343], ["O", 0.7466, 0.4861, 0.8224], ["N", 0.8831, 0.3553, 0.8433]]}, "structure_after_r2scan": {"lattice_angstrom": [[9.567, 5.524, 0.0], [-9.567, 5.524, 0.0], [0.0, 0.0, 45.062]], "sites_fractional": [["Ga", 0.9978, 0.5008, 0.6239], ["Ga", 0.1649, 0.8306, 0.6219], ["Ga", 0.0013, 0.0017, 0.6207], ["Ga", 0.1659, 0.3358, 0.622], ["Ga", 0.3327, 0.6687, 0.6216], ["Ga", 0.3318, 0.1655, 0.6208], ["Ga", 0.4972, 0.5011, 0.6236], ["Ga", 0.6669, 0.8335, 0.6243], ["Ga", 0.5013, 0.0033, 0.6223], ["Ga", 0.6684, 0.3365, 0.6239], ["Ga", 0.8303, 0.6652, 0.6239], ["Ga", 0.8321, 0.1705, 0.621], ["N", 0.166, 0.6661, 0.6083], ["N", 0.3331, 0.9993, 0.6081], ["N", 0.1671, 0.1687, 0.6077], ["N", 0.3345, 0.5031, 0.6079], ["N", 0.5016, 0.836, 0.6087], ["N", 0.4988, 0.3348, 0.6092], ["N", 0.6648, 0.6665, 0.6093], ["N", 0.8331, 0.001, 0.6085], ["N", 0.665, 0.1694, 0.6078], ["N", 0.8316, 0.5021, 0.608], ["N", 0.9968, 0.8318, 0.6087], ["N", 0.9994, 0.3356, 0.6081], ["Ga", 0.1662, 0.666, 0.5652], ["Ga", 0.3337, 0.9997, 0.5649], ["Ga", 0.1668, 0.1674, 0.5647], ["Ga", 0.334, 0.5006, 0.565], ["Ga", 0.5007, 0.8338, 0.5654], ["Ga", 0.5008, 0.3343, 0.5656], ["Ga", 0.6666, 0.6666, 0.5658], ["Ga", 0.8327, 0.9997, 0.5652], ["Ga", 0.6663, 0.1674, 0.565], ["Ga", 0.8331, 0.5003, 0.5654], ["Ga", 0.9989, 0.8321, 0.5652], ["Ga", 0.0001, 0.3343, 0.5652], ["N", 0.0, 0.5, 0.5508], ["N", 0.1667, 0.8333, 0.5508], ["N", 0.0, 0.0, 0.5508], ["N", 0.1667, 0.3333, 0.5508], ["N", 0.3333, 0.6667, 0.5508], ["N", 0.3333, 0.1667, 0.5508], ["N", 0.5, 0.5, 0.5508], ["N", 0.6667, 0.8333, 0.5508], ["N", 0.5, 0.0, 0.5508], ["N", 0.6667, 0.3333, 0.5508], ["N", 0.8333, 0.6667, 0.5508], ["N", 0.8333, 0.1667, 0.5508], ["Ga", 0.0, 0.5, 0.5074], ["Ga", 0.1667, 0.8333, 0.5074], ["Ga", 0.0, 0.0, 0.5074], ["Ga", 0.1667, 0.3333, 0.5074], ["Ga", 0.3333, 0.6667, 0.5074], ["Ga", 0.3333, 0.1667, 0.5074], ["Ga", 0.5, 0.5, 0.5074], ["Ga", 0.6667, 0.8333, 0.5074], ["Ga", 0.5, 0.0, 0.5074], ["Ga", 0.6667, 0.3333, 0.5074], ["Ga", 0.8333, 0.6667, 0.5074], ["Ga", 0.8333, 0.1667, 0.5074], ["N", 0.1667, 0.6667, 0.4932], ["N", 0.3333, 1.0, 0.4932], ["N", 0.1667, 0.1667, 0.4932], ["N", 0.3333, 0.5, 0.4932], ["N", 0.5, 0.8333, 0.4932], ["N", 0.5, 0.3333, 0.4932], ["N", 0.6667, 0.6667, 0.4932], ["N", 0.8333, 1.0, 0.4932], ["N", 0.6667, 0.1667, 0.4932], ["N", 0.8333, 0.5, 0.4932], ["N", 0.0, 0.8333, 0.4932], ["N", 1.0, 0.3333, 0.4932], ["Ga", 0.1667, 0.6667, 0.4497], ["Ga", 0.3333, 1.0, 0.4497], ["Ga", 0.1667, 0.1667, 0.4497], ["Ga", 0.3333, 0.5, 0.4497], ["Ga", 0.5, 0.8333, 0.4497], ["Ga", 0.5, 0.3333, 0.4497], ["Ga", 0.6667, 0.6667, 0.4497], ["Ga", 0.8333, 1.0, 0.4497], ["Ga", 0.6667, 0.1667, 0.4497], ["Ga", 0.8333, 0.5, 0.4497], ["Ga", 0.0, 0.8333, 0.4497], ["Ga", 1.0, 0.3333, 0.4497], ["N", 0.0, 0.5, 0.4355], ["N", 0.1667, 0.8333, 0.4355], ["N", 0.0, 0.0, 0.4355], ["N", 0.1667, 0.3333, 0.4355], ["N", 0.3333, 0.6667, 0.4355], ["N", 0.3333, 0.1667, 0.4355], ["N", 0.5, 0.5, 0.4355], ["N", 0.6667, 0.8333, 0.4355], ["N", 0.5, 0.0, 0.4355], ["N", 0.6667, 0.3333, 0.4355], ["N", 0.8333, 0.6667, 0.4355], ["N", 0.8333, 0.1667, 0.4355], ["Ga", 0.0, 0.5, 0.3921], ["Ga", 0.1667, 0.8333, 0.3921], ["Ga", 0.0, 0.0, 0.3921], ["Ga", 0.1667, 0.3333, 0.3921], ["Ga", 0.3333, 0.6667, 0.3921], ["Ga", 0.3333, 0.1667, 0.3921], ["Ga", 0.5, 0.5, 0.3921], ["Ga", 0.6667, 0.8333, 0.3921], ["Ga", 0.5, 0.0, 0.3921], ["Ga", 0.6667, 0.3333, 0.3921], ["Ga", 0.8333, 0.6667, 0.3921], ["Ga", 0.8333, 0.1667, 0.3921], ["N", 0.1667, 0.6667, 0.3779], ["N", 0.3333, 1.0, 0.3779], ["N", 0.1667, 0.1667, 0.3779], ["N", 0.3333, 0.5, 0.3779], ["N", 0.5, 0.8333, 0.3779], ["N", 0.5, 0.3333, 0.3779], ["N", 0.6667, 0.6667, 0.3779], ["N", 0.8333, 1.0, 0.3779], ["N", 0.6667, 0.1667, 0.3779], ["N", 0.8333, 0.5, 0.3779], ["N", 0.0, 0.8333, 0.3779], ["N", 1.0, 0.3333, 0.3779], ["H", 0.3333, 1.0, 0.3553], ["H", 0.1667, 0.1667, 0.3553], ["H", 0.3333, 0.5, 0.3553], ["H", 0.5, 0.8333, 0.3553], ["H", 0.6667, 0.6667, 0.3553], ["H", 0.6667, 0.1667, 0.3553], ["H", 0.8333, 0.5, 0.3553], ["H", 0.0, 0.8333, 0.3553], ["H", 1.0, 0.3333, 0.3553], ["Ga", 0.0037, 0.4976, 0.0006], ["Ga", 0.1651, 0.8339, 1.0], ["Ga", 0.9985, 0.0019, 0.9995], ["Ga", 0.1729, 0.336, 0.999], ["Ga", 0.3413, 0.6668, 0.0001], ["Ga", 0.3323, 0.1586, 0.0013], ["Ga", 0.4975, 0.491, 0.0006], ["Ga", 0.6693, 0.8362, 0.0022], ["Ga", 0.492, 0.9969, 0.0006], ["Ga", 0.6674, 0.3294, 0.9993], ["Ga", 0.834, 0.6677, 0.0011], ["Ga", 0.8324, 0.1661, 0.9979], ["N", 0.1702, 0.6663, 0.012], ["N", 0.3293, 0.9951, 0.0158], ["N", 0.1674, 0.1652, 0.0139], ["N", 0.3363, 0.501, 0.0151], ["N", 0.5005, 0.8349, 0.0152], ["N", 0.5011, 0.3253, 0.0151], ["N", 0.665, 0.6643, 0.014], ["N", 0.8359, 0.003, 0.0149], ["N", 0.6635, 0.1623, 0.0134], ["N", 0.837, 0.4999, 0.0134], ["N", 0.9984, 0.8342, 0.0144], ["N", 0.0033, 0.3337, 0.0139], ["Ga", 0.1674, 0.6667, 0.0571], ["Ga", 0.3332, 0.9998, 0.0584], ["Ga", 0.1664, 0.1664, 0.0573], ["Ga", 0.3335, 0.4999, 0.0578], ["Ga", 0.5, 0.8339, 0.058], ["Ga", 0.5003, 0.332, 0.0578], ["Ga", 0.666, 0.6662, 0.0576], ["Ga", 0.8344, 0.0013, 0.0577], ["Ga", 0.6664, 0.166, 0.057], ["Ga", 0.8337, 0.4997, 0.0575], ["Ga", 0.9998, 0.8343, 0.0576], ["Ga", 0.0005, 0.3329, 0.0573], ["N", 0.0, 0.5, 0.0718], ["N", 0.1667, 0.8333, 0.0718], ["N", 0.0, 0.0, 0.0718], ["N", 0.1667, 0.3333, 0.0718], ["N", 0.3333, 0.6667, 0.0718], ["N", 0.3333, 0.1667, 0.0718], ["N", 0.5, 0.5, 0.0718], ["N", 0.6667, 0.8333, 0.0718], ["N", 0.5, 0.0, 0.0718], ["N", 0.6667, 0.3333, 0.0718], ["N", 0.8333, 0.6667, 0.0718], ["N", 0.8333, 0.1667, 0.0718], ["Ga", 0.0, 0.5, 0.1153], ["Ga", 0.1667, 0.8333, 0.1153], ["Ga", 0.0, 0.0, 0.1153], ["Ga", 0.1667, 0.3333, 0.1153], ["Ga", 0.3333, 0.6667, 0.1153], ["Ga", 0.3333, 0.1667, 0.1153], ["Ga", 0.5, 0.5, 0.1153], ["Ga", 0.6667, 0.8333, 0.1153], ["Ga", 0.5, 0.0, 0.1153], ["Ga", 0.6667, 0.3333, 0.1153], ["Ga", 0.8333, 0.6667, 0.1153], ["Ga", 0.8333, 0.1667, 0.1153], ["N", 0.1667, 0.6667, 0.1295], ["N", 0.3333, 1.0, 0.1295], ["N", 0.1667, 0.1667, 0.1295], ["N", 0.3333, 0.5, 0.1295], ["N", 0.5, 0.8333, 0.1295], ["N", 0.5, 0.3333, 0.1295], ["N", 0.6667, 0.6667, 0.1295], ["N", 0.8333, 1.0, 0.1295], ["N", 0.6667, 0.1667, 0.1295], ["N", 0.8333, 0.5, 0.1295], ["N", 0.0, 0.8333, 0.1295], ["N", 1.0, 0.3333, 0.1295], ["Ga", 0.1667, 0.6667, 0.1729], ["Ga", 0.3333, 1.0, 0.1729], ["Ga", 0.1667, 0.1667, 0.1729], ["Ga", 0.3333, 0.5, 0.1729], ["Ga", 0.5, 0.8333, 0.1729], ["Ga", 0.5, 0.3333, 0.1729], ["Ga", 0.6667, 0.6667, 0.1729], ["Ga", 0.8333, 1.0, 0.1729], ["Ga", 0.6667, 0.1667, 0.1729], ["Ga", 0.8333, 0.5, 0.1729], ["Ga", 0.0, 0.8333, 0.1729], ["Ga", 1.0, 0.3333, 0.1729], ["N", 0.0, 0.5, 0.1871], ["N", 0.1667, 0.8333, 0.1871], ["N", 0.0, 0.0, 0.1871], ["N", 0.1667, 0.3333, 0.1871], ["N", 0.3333, 0.6667, 0.1871], ["N", 0.3333, 0.1667, 0.1871], ["N", 0.5, 0.5, 0.1871], ["N", 0.6667, 0.8333, 0.1871], ["N", 0.5, 0.0, 0.1871], ["N", 0.6667, 0.3333, 0.1871], ["N", 0.8333, 0.6667, 0.1871], ["N", 0.8333, 0.1667, 0.1871], ["Ga", 0.0, 0.5, 0.2305], ["Ga", 0.1667, 0.8333, 0.2305], ["Ga", 0.0, 0.0, 0.2305], ["Ga", 0.1667, 0.3333, 0.2305], ["Ga", 0.3333, 0.6667, 0.2305], ["Ga", 0.3333, 0.1667, 0.2305], ["Ga", 0.5, 0.5, 0.2305], ["Ga", 0.6667, 0.8333, 0.2305], ["Ga", 0.5, 0.0, 0.2305], ["Ga", 0.6667, 0.3333, 0.2305], ["Ga", 0.8333, 0.6667, 0.2305], ["Ga", 0.8333, 0.1667, 0.2305], ["N", 0.1667, 0.6667, 0.2447], ["N", 0.3333, 1.0, 0.2447], ["N", 0.1667, 0.1667, 0.2447], ["N", 0.3333, 0.5, 0.2447], ["N", 0.5, 0.8333, 0.2447], ["N", 0.5, 0.3333, 0.2447], ["N", 0.6667, 0.6667, 0.2447], ["N", 0.8333, 1.0, 0.2447], ["N", 0.6667, 0.1667, 0.2447], ["N", 0.8333, 0.5, 0.2447], ["N", 0.0, 0.8333, 0.2447], ["N", 1.0, 0.3333, 0.2447], ["H", 0.3333, 1.0, 0.2674], ["H", 0.1667, 0.1667, 0.2674], ["H", 0.3333, 0.5, 0.2674], ["H", 0.5, 0.8333, 0.2674], ["H", 0.6667, 0.6667, 0.2674], ["H", 0.6667, 0.1667, 0.2674], ["H", 0.8333, 0.5, 0.2674], ["H", 0.0, 0.8333, 0.2674], ["H", 1.0, 0.3333, 0.2674], ["Hf", 0.1663, 0.9884, 0.6844], ["O", 0.4295, 0.8637, 0.73], ["Hf", 0.386, 0.5317, 0.9311], ["O", 0.9607, 0.7803, 0.7776], ["Hf", 0.7861, 0.1246, 0.7533], ["O", 0.3753, 0.4995, 0.8562], ["O", 0.2333, 0.1381, 0.7707], ["O", 0.7982, 0.4831, 0.9113], ["O", 0.7663, 0.2406, 0.9001], ["O", 0.0976, 0.3885, 0.8755], ["O", 0.8305, 0.6726, 0.9592], ["O", 0.013, 0.0137, 0.6627], ["Al", 0.3615, 0.8524, 0.819], ["O", 0.2904, 0.7117, 0.8458], ["O", 0.3072, 0.9564, 0.8433], ["Al", 0.03, 0.2944, 0.9407], ["Hf", 0.4307, 0.1658, 0.851], ["Al", 0.5137, 0.8607, 0.9469], ["O", 0.9327, 0.0566, 0.7694], ["Al", 0.4395, 0.4054, 0.8782], ["N", 0.4917, 0.6706, 0.7124], ["O", 0.5872, 0.7749, 0.8663], ["O", 0.5363, 0.8741, 0.8178], ["O", 0.6873, 0.0107, 0.7115], ["O", 0.582, 0.0825, 0.8575], ["Al", 0.3174, 0.278, 0.9463], ["O", 0.9811, 0.5121, 0.663], ["Al", 0.6113, 0.7754, 0.8017], ["O", 0.3133, 0.2544, 0.8544], ["O", 0.3296, 0.3365, 0.9101], ["O", 0.1034, 0.5906, 0.7643], ["N", 0.1454, 0.4575, 0.8169], ["Al", 0.3281, 0.3088, 0.7564], ["Al", 0.1019, 0.7354, 0.7841], ["O", 0.3184, 0.1314, 0.959], ["O", 0.5013, 0.1747, 0.7133], ["Al", 0.4841, 0.751, 0.7474], ["N", 0.2887, 0.8712, 0.7844], ["O", 0.6955, 0.3526, 0.9585], ["N", 0.0582, 0.1901, 0.8235], ["Al", 0.4036, 0.6678, 0.8654], ["O", 0.9684, 0.1513, 0.7178], ["O", 0.8171, 0.1586, 0.6619], ["O", 0.7208, 0.6613, 0.7428], ["Al", 0.1203, 0.5305, 0.9007], ["O", 0.1523, 0.8535, 0.9603], ["N", 0.901, 0.3247, 0.7733], ["Al", 0.1261, 0.2943, 0.7252], ["O", 0.0487, 0.6075, 0.877], ["O", 0.6118, 0.9571, 0.9153], ["N", 0.6715, 0.3404, 0.6659], ["Al", 0.9116, 0.2446, 0.8762], ["O", 0.3953, 0.6845, 0.9593], ["Al", 0.5928, 0.09, 0.8966], ["O", 0.6671, 0.8726, 0.9623], ["O", 0.8279, 0.8448, 0.9097], ["Hf", 0.3839, 0.0001, 0.7501], ["O", 0.3485, 0.6792, 0.6632], ["Hf", 0.7889, 0.4587, 0.8657], ["Hf", 0.3077, 0.5056, 0.6887], ["Al", 0.5906, 0.453, 0.7984], ["O", 0.3108, 0.625, 0.9015], ["O", 0.0051, 0.9044, 0.8464], ["O", 0.1657, 0.8457, 0.6622], ["O", 0.6298, 0.4739, 0.7088], ["Hf", 0.7196, 0.2866, 0.7983], ["Hf", 0.6706, 0.5151, 0.9373], ["Al", 0.8258, 0.3511, 0.9337], ["O", 0.827, 0.0629, 0.8615], ["O", 0.5234, 0.2499, 0.8138], ["N", 0.035, 0.6844, 0.8238], ["O", 0.7711, 0.1278, 0.8079], ["Al", 0.3059, 0.9878, 0.9346], ["O", 0.9735, 0.9907, 0.9575], ["Al", 0.84, 0.5086, 0.6796], ["Hf", 0.4656, 0.3114, 0.6904], ["Hf", 0.6728, 0.6755, 0.696], ["O", 0.7964, 0.8793, 0.8174], ["O", 0.5167, 0.0069, 0.6639], ["O", 0.6485, 0.6361, 0.8055], ["Hf", 0.8562, 0.7159, 0.8212], ["O", 0.4395, 0.0849, 0.9068], ["O", 0.6591, 0.8524, 0.7646], ["Al", 0.083, 0.5554, 0.839], ["O", 0.5729, 0.3531, 0.8727], ["Al", 0.9745, 0.4474, 0.7381], ["O", 0.9706, 0.1765, 0.909], ["O", 0.1322, 0.4541, 0.7178], ["Al", 0.2139, 0.5222, 0.7801], ["N", 0.5645, 0.5721, 0.9065], ["O", 0.6026, 0.1195, 0.7667], ["O", 0.2217, 0.962, 0.7236], ["Al", 0.6755, 0.0149, 0.8379], ["O", 0.8908, 0.5384, 0.72], ["N", 0.0211, 0.4544, 0.9348], ["Hf", 0.5059, 0.842, 0.6873], ["O", 0.1716, 0.3348, 0.7649], ["O", 0.3233, 0.1527, 0.6627], ["Al", 0.1008, 0.1618, 0.7853], ["Al", 0.6947, 0.723, 0.8845], ["O", 0.1835, 0.3607, 0.6616], ["O", 0.8084, 0.6454, 0.6657], ["Al", 0.9642, 0.2944, 0.8116], ["Hf", 0.6699, 0.1831, 0.6898], ["O", 0.4414, 0.4173, 0.7812], ["Hf", 0.8157, 0.0119, 0.9305], ["N", 0.8489, 0.186, 0.9571], ["N", 0.198, 0.3406, 0.9576], ["N", 0.3065, 0.3246, 0.7155], ["Hf", 0.8536, 0.8555, 0.7552], ["O", 0.7946, 0.6577, 0.8653], ["O", 0.8611, 0.8682, 0.7114], ["N", 0.4829, 0.4461, 0.9603], ["O", 0.4842, 0.4963, 0.6659], ["N", 0.1506, 0.9043, 0.9055], ["Al", 0.9349, 0.0167, 0.8386], ["Al", 0.2032, 0.3572, 0.8435], ["Hf", 0.855, 0.0235, 0.6848], ["O", 0.4364, 0.9553, 0.9599], ["O", 0.3944, 0.6532, 0.7784], ["O", 0.8186, 0.2798, 0.7208], ["N", 0.6744, 0.8353, 0.6667], ["Hf", 0.1248, 0.8279, 0.8627], ["Al", 0.7409, 0.5158, 0.7389], ["O", 0.6883, 0.4165, 0.7701], ["Hf", 0.9919, 0.8437, 0.9341], ["O", 0.7421, 0.4851, 0.8224], ["N", 0.8776, 0.3529, 0.8431]]}, "definitions": "The barrier for holes is the channel's valence edge less the insulator's, and that for electrons is the insulator's conduction edge less the channel's. By our own rule, the glass's valence edge passes over one filled level for every 20 anions, which in oxides usually puts it 0.2 to 0.7 eV under the highest, and with nitrogen can put it further. Its conduction edge passes over up to as many empty levels that are spread over fewer than ten atoms.", "run_times": ["r²SCAN and HSE06 on the channel's crystal (4 atoms): 11 s on 16 vCPUs (Intel Xeon).", "melt, quench and vibrations of the glass with PET-MAD, 6 runs (115 atoms): 997 to 3,422 s each on 4 vCPUs (AMD EPYC, Intel Xeon).", "r²SCAN relaxation of the glass in the DFT code, 6 runs (115 atoms): 173 to 514 s each on 16 vCPUs (AMD EPYC, Intel Xeon).", "levels of the glass in the DFT code, once with HSE06 and twice with dielectric-dependent PBE0, 6 runs (115 atoms): 279 to 672 s each on 16 vCPUs (AMD EPYC, Intel Xeon).", "melt and quench of the insulator on the channel with PET-MAD, 10 runs (296 atoms): 812 to 3,243 s each on 16 vCPUs (AMD EPYC, Intel Xeon).", "r²SCAN relaxation of the stack in the DFT code, 10 runs (386 atoms): 370 to 688 s each on 16 vCPUs (AMD EPYC, Intel Xeon)."]}